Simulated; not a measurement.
{"formula": "LaSc3", "space_group": "P-6m2", "property": "magnetic ground state among collinear orders", "method": {"name": "r²SCAN", "program": "dft", "known_error": "On metals with no moment on V to Ni or in an f shell in our tests, it told rightly whether a magnet has a net moment or is an antiferromagnet in 4 of 7, gave moments to 7 of 18 that have no magnetic order, and made weak magnets' moments several times too large. Its competing phases and elements may have used any of our builds. Put on one zero, their energies agreed within 0.13 meV per atom in nine of ten, but about one magnetic run in fifty ended in another state."}, "notes": ["The moments are spins alone, and a site's is that within a sphere whose radius is about 0.4 of its atom's shortest bond.", "A label such as Sc2 counts that element's sites, in the structure's order.", "r²SCAN can give a metal moments that are too large, or that the real one lacks, and can choose the wrong order."], "caution": "Some of these results are doubtful; see the notes after them.", "values": {"magnetic_order": "antiferromagnetic", "kind_of_order_is_decided_in_this_method": true, "net_moment_μB_per_formula_unit": 0.0, "site_moments_μB": {"La": [0.18, -0.18], "Sc2": [0.36, -0.36]}, "list_of_orders": [{"order": "spins opposed in half of the La–Sc2 pairs at 3.61 Å", "energy_meV_per_magnetic_atom": -4.6}, {"order": "the ground state's order (spins opposed in all of the La–Sc2 pairs at 3.61 Å)", "energy_meV_per_magnetic_atom": -4.5}, {"order": "parallel spins (0.5 μB on Sc)", "energy_meV_per_magnetic_atom": 0}]}, "structure": {"cell": {"a": 3.412, "c": 11.015}, "sites": [["La", "1a", 0, 0, 0], ["Sc", "1b", 0, 0, 0.5], ["Sc", "2h", "1/3", "2/3", 0.2694]], "relaxed_in": "r²SCAN", "starting_structure": "a calculated one from the Alexandria database"}, "ground_state": {"method": "r²SCAN", "program": "dft", "energy_above_hull_meV_per_atom": 87}, "notes_on_the_results": {"notes": ["By their coarse meshes of k-points, the list's energies can be several meV off.", "Spins are parallel out to 3.41 Å, and opposed in all of the Sc2–Sc2 pairs at 5.08 Å and in none at 5.91 Å. The spins form (001) layers 5.1 to 5.9 Å apart, two up and two down.", "This is the lowest state found from 13 collinear starts. The list's distances and energies, per magnetic atom, are from rougher runs with fewer k-points, on the structure relaxed from parallel spins. With the two compared states relaxed and with the full k-points, this state lies 13.1 meV per magnetic atom below parallel spins. The order that is lowest in the list has no final run to set against this one, so the pattern of the opposed spins is in doubt. The list leaves out further states, from +32 up. The atoms that count as magnetic here are 2/3 of the Sc."]}}